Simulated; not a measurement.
{"formula": "LaPd4Sb", "space_group": "Cmmm", "property": "optical response and colour of a metal", "method": {"name": "r²SCAN", "program": "dft", "known_error": "In our tests on 21 metals, its reflectance near 633 nm missed the measured one by 4 percentage points in the median, but by 19 to 28 in copper, TiN and AuAl₂, and in an earlier test by 38 in VN."}, "notes": ["The spectrum is that of independent particles, without local fields or spin–orbit coupling. The free electrons' damping isn't calculated, but taken as 0.1 eV. The transitions between bands are smeared by 0.1 eV, and their lifetimes, which would smooth peaks and dips, are left out.", "A reflectance is a flat surface's at normal incidence, and the colour is that of its mirror reflection in daylight. They and ε are means over polarisations. The film is free-standing and has that mean ε, and the sunlight is AM1.5G. The sphere is far smaller than the wavelength, and a value for a range is a mean over photon energy.", "r²SCAN misplaces the f levels of La, so the transitions from or to them are unreliable.", "The lowest plasmon is taken as the first energy at which ε₁ rises through zero with an ε₂ under 2, or under 5 if that zero is sharp. The strongest peak of energy loss can lie far higher. Over 8 eV ε₁ often grazes zero, so the plasmon can be many eV wide, and another zero could have counted. Its energy hasn't been tested against measurement."], "structure": {"cell": {"a": 5.596, "b": 9.062, "c": 4.61}, "sites": [["La", "2a", 0, 0, 0], ["Pd", "4f", 0.25, 0.25, 0.5], ["Pd", "4i", 0, 0.3338, 0], ["Sb", "2c", 0.5, 0, 0.5]], "relaxed_in": "r²SCAN", "starting_structure": "a guess, made by putting other elements into another crystal's structure, and relaxing or resizing it with learned potentials"}, "values": {"unscreened_plasma_energy_of_free_electrons_eV": 4.48, "least_unscreened_plasma_energy_over_polarisations_eV": 3.55, "polarisation_of_plasmon_and_onset": "along c", "lowest_plasmon_eV": 10.69, "interband_onset_eV": null, "reflectance_percent": {"450 nm": 45, "550 nm": 50, "633 nm": 57, "650 nm": 58}, "permittivity_at_633_nm": {"ε1": -5.3, "ε2": 14}, "interband_ε2": {"0.5 eV": 47, "0.75 eV": 44, "1 eV": 31, "1.25 eV": 29, "1.5 eV": 23, "2 eV": 14, "3 eV": 10, "5 eV": 6.2}, "plasmonic_quality_−ε1/ε2_at_633_nm": 0.37, "colour_CIELAB": {"L*": 77, "a*": 2, "b*": 6, "C*": 7}, "sunlight_absorbed_by_an_opaque_piece_percent": 40, "daylight_through_a_10_nm_film_percent": 34, "width_of_hyperbolic_range_eV": 0.0, "absorption_of_a_small_sphere_in_water_um2_per_um3": {"400 to 700 nm": 22, "700 to 1350 nm": 5.5}, "mean_interband_ε2_from_800_to_2500_nm": 34}, "ground_state": {"method": "r²SCAN", "program": "dft", "energy_above_hull_meV_per_atom": 0, "magnetic_order": "none"}, "notes_on_the_results": {"notes": ["The free electrons' plasma energy is 4.48 eV (3.6 along a, 4.9 along b and 4.9 along c). The plasmon is given for light polarised along c, where the crystal conducts best. That polarisation's ε₁ first rises through zero at 2.86 eV, but with an ε₂ of 9.6 that is too damped to count as a plasmon. The lowest zero that is sharp, or has little loss, is the plasmon at 10.69 eV.", "For light polarised along c, the ε₂ of the transitions between bands is already over 1 at 0.3 eV, the lowest energy that is looked at, so no onset is given. A clear window, in which it stays under 1 just above the plasmon, is looked for only where the plasmon lies under 5 eV.", "At 633 nm, depending on the polarisation, it reflects 57% along a, 60% along b and 54% along c, a contrast of 6 points.", "The absorption of a small sphere of it in water has no strong, clear peak between 0.5 and 5 eV, but rises to 72 μm² per μm³ by 5 eV. The sphere's plasmon needs ε₁ near −3.5 and a small ε₂.", "From 6.13 eV to 8 eV, the highest that is looked at, ε₁ is negative for one polarisation and positive for another, and that is the widest of several such stretches. But to count as hyperbolic it has to be larger in size than ε₂ in both, and no such range is 0.05 eV wide. Within that stretch it comes nearest at 6.72 eV, where ε is 1.3 + 5.2i along a, −2.1 + 5.6i along b and 0.26 + 4.7i along c."]}, "run_times": {"this_property": ["r²SCAN single point with independent-particle optics (6 atoms, 504 k-points, 252-point k-mesh for the optics, 117 bands, k·p interpolation between the k-points): 1.9 min on 4 vCPUs (AMD EPYC)."]}}